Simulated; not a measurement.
{"material": "amorphous SiO₂/largely crystalline HfO₂ with an oxide layer of 75% Ti and 25% Mo", "family": "dipole layers between amorphous silica and largely crystalline hafnia", "design": {"dopant": "Ti", "codopant": "Mo", "share": 25}, "added_cations_1e14_per_cm2": {"Mo": 1.81, "Ti": 5.44}, "method": "Learned potentials made this structure. NEP89 quenched the two films, and PET-MAD relaxed them, and then, with every mass set to 25 u, melted the middle of the stack at 5000 K, held it at 3200 K for 4.5 ps, cooled it to 1400 K in 9 ps and then to 100 K, and relaxed it. r²SCAN at 500 eV (PAW, Γ point, dipole correction) then relaxed it for up to 12 steps, towards 0.12 eV/Å. Atoms tagged 0 stayed where the potentials put them, and those tagged 2 moved as one body. The undoped stacks' and crystalline oxides' values were calculated beforehand in the DFT code, with the same PAW files. A threshold shift is the vacuum step of a blank, which is the same stack with a layer of HfO₂, less this stack's.", "check_against_measurements": "This method missed its check: for six elements, differences between mean shifts were 0.32 V off, where 0.25 was allowed and predicting no change gives 0.44. That supports a large change's direction, and not its size. The other quantities are unchecked. No measured shift was compared for Mo. Measured with Ti alone, in other stacks: about +0.25 V for 1 nm of its oxide (Maeng et al., Applied Physics Letters 96, 082905, 2010).", "limits": "There is no silicon channel, gate metal or fixed charge, and the layer was put at the interface by hand. The potentials have no explicit long-range electrostatics. PET-MAD's energies favour large dipoles more than r²SCAN's do, so it probably exaggerates differences between layers. The slab's free faces can set its gap. The melt's height is fixed by an assumed volume for each oxide, which the added thickness mostly repeats.", "note": "This is one small glass. Its step scatters from glass to glass by 0.6 to 1.2 V, depending on the layer, so only the mean of many is a prediction. A state's shares are as the DFT code divides it among the atoms, and another division would give other shares.", "zero_of_the_shifts": "The blank only adds HfO₂ to HfO₂, which should shift nothing, yet its vacuum step lies 0.26 ± 0.05 V from that of the stack with no layer, for an unknown cause. So the zero of these shifts is unsure by about that much, and those from the blank were mostly more negative than the measured ones. This layer's mean shift is negative from the blank and positive from the stack with no layer, so the calculation doesn't show which way it moves a threshold.", "threshold_shift_of_all_cells_V": {"mean": -0.128, "standard_error": 0.061, "cells": 125, "mean_from_the_stack_with_no_layer": 0.131}, "r2SCAN": {"vacuum_step_hafnia_less_silica_eV": -2.15, "slab_gap_eV": 2.674, "highest_filled_state_shares": {"O": 0.96, "Si": 0.03, "Hf": 0.0, "Ti": 0.01, "Mo": 0.0}, "lowest_empty_state_shares": {"O": 0.34, "Si": 0.02, "Hf": 0.01, "Ti": 0.04, "Mo": 0.6}, "threshold_shift_V": 0.722, "largest_force_left_eV_per_angstrom": 0.109, "dopants": {"Mo": {"effective_coordination_number": 4.08, "oxygen_bond_angstrom": 1.791, "share_of_its_oxygens_on_Si": 0.22, "share_of_its_oxygens_on_Hf": 0.33}, "Ti": {"effective_coordination_number": 4.35, "oxygen_bond_angstrom": 1.877, "share_of_its_oxygens_on_Si": 0.41, "share_of_its_oxygens_on_Hf": 0.52}}, "Si_O_Si_bridges": 41, "oxygens_on_one_Si": 14, "O_O_bonds": 0}, "structure_from_the_learned_potentials": {"cell_angstrom": [10.5, 10.5, 29.0], "elements": "O Si Si Si O O O Si O O O Si Si O Si O Si Si Si O Si O O Si O O O Si Si O O O O O Si O O Si O O Si O O O O Si O O Si O O O O Si O Si O O O Si Si O O Si O O O O O O O O O O O O O O O Hf O O O Hf O O O Hf O O Hf O Hf O O O O Hf O O O Hf O O Hf O O Hf Hf Hf O O O Hf O Hf O O O O O Hf Hf Hf Hf O O O Hf Hf O O Hf O O O Hf Hf Hf O Hf O O O Ti O Ti O O O O Mo O O O O O Ti O O O Mo Ti O O Ti O O Ti O", "tags": "00111100000110111001000110100110001110100111110011010100111110001101111012212111111212121221211121122221122121122121221212122111122212221121222111111111111111111111111111", "positions_angstrom": [[3.377, 3.662, 5.711], [4.443, 4.417, 6.695], [7.401, 6.868, 8.65], [5.343, 1.402, 11.802], [8.011, 3.162, 16.743], [9.294, 4.531, 12.254], [4.053, 10.207, 8.159], [3.452, 9.07, 7.157], [10.32, 10.194, 5.524], [0.429, 7.787, 6.808], [9.6, 4.135, 7.022], [4.121, 8.6, 11.934], [5.065, 10.335, 9.425], [0.727, 4.237, 5.067], [6.538, 4.009, 11.137], [6.556, 9.965, 8.935], [1.041, 7.57, 11.264], [1.226, 7.245, 8.156], [0.24, 4.218, 8.141], [3.281, 4.209, 12.817], [5.361, 7.169, 6.639], [0.87, 9.965, 7.979], [9.397, 2.346, 5.034], [8.133, 5.19, 13.198], [0.856, 1.261, 9.774], [4.699, 8.564, 6.252], [7.832, 3.619, 10.279], [9.644, 3.925, 5.435], [10.428, 0.563, 8.654], [2.609, 8.022, 11.604], [9.118, 10.5, 9.406], [4.219, 6.012, 6.572], [7.773, 5.666, 7.667], [6.551, 6.678, 5.647], [0.525, 1.465, 11.35], [5.5, 4.55, 10.109], [10.284, 3.898, 9.66], [0.819, 9.331, 6.479], [5.263, 1.256, 10.18], [2.749, 7.837, 7.994], [1.814, 3.294, 5.914], [7.46, 6.415, 10.188], [4.155, 9.249, 13.425], [6.099, 2.793, 12.073], [6.769, 5.17, 12.256], [2.967, 2.86, 11.995], [6.019, 4.172, 6.302], [0.948, 5.666, 8.252], [7.95, 9.405, 9.53], [8.383, 8.16, 8.564], [9.992, 1.498, 7.401], [1.111, 6.035, 11.813], [1.41, 1.772, 5.503], [3.951, 4.388, 9.751], [2.364, 9.515, 6.028], [7.235, 5.285, 6.157], [3.071, 6.756, 13.84], [1.401, 2.57, 12.118], [0.735, 7.754, 9.684], [9.299, 3.582, 10.921], [6.954, 3.364, 15.541], [4.112, 3.984, 8.219], [5.928, 7.349, 8.167], [10.37, 1.303, 5.82], [3.284, 5.708, 10.363], [9.532, 2.064, 11.431], [1.483, 3.366, 7.512], [7.681, 8.861, 11.047], [4.458, 9.454, 10.629], [8.189, 6.819, 13.211], [3.26, 3.096, 10.424], [8.346, 4.826, 5.041], [8.445, 0.733, 20.258], [3.413, 5.272, 22.149], [10.412, 0.02, 22.146], [8.941, 0.309, 17.7], [6.912, 7.799, 21.959], [8.952, 0.058, 13.383], [1.024, 0.037, 14.762], [3.163, 9.87, 19.953], [6.561, 7.303, 19.708], [1.6, 0.904, 20.289], [7.229, 9.673, 15.206], [10.413, 3.798, 23.535], [4.147, 8.933, 18.433], [8.661, 2.504, 23.906], [8.964, 6.068, 20.308], [1.663, 1.134, 22.428], [10.226, 2.355, 19.043], [5.162, 7.756, 23.914], [3.413, 3.796, 23.531], [3.501, 0.971, 18.692], [5.164, 1.133, 22.429], [4.711, 10.191, 15.845], [6.159, 5.303, 18.111], [8.127, 3.809, 19.654], [3.411, 2.545, 21.945], [5.091, 0.198, 17.754], [1.612, 6.282, 20.354], [1.666, 4.944, 23.965], [3.413, 0.018, 22.143], [8.663, 6.39, 22.446], [1.662, 2.504, 23.899], [1.654, 3.714, 19.969], [10.138, 4.171, 20.085], [8.663, 10.2, 23.962], [10.414, 5.274, 22.153], [5.686, 7.474, 17.903], [10.412, 9.053, 23.541], [3.734, 8.087, 15.056], [3.897, 6.284, 18.453], [5.163, 2.502, 23.901], [10.405, 2.549, 21.948], [8.114, 2.105, 18.399], [5.163, 4.943, 23.964], [8.369, 9.002, 16.714], [10.404, 7.8, 21.96], [8.66, 7.757, 23.921], [6.68, 9.426, 18.192], [6.911, 2.547, 21.946], [9.046, 8.825, 19.945], [8.662, 1.137, 22.431], [7.074, 9.335, 20.246], [5.165, 6.385, 22.442], [6.914, 3.796, 23.534], [5.208, 10.265, 20.408], [0.126, 5.461, 18.326], [1.075, 3.131, 16.84], [1.888, 2.216, 18.586], [3.413, 9.052, 23.538], [6.915, 5.272, 22.151], [1.664, 10.199, 23.96], [10.249, 10.474, 19.339], [5.162, 10.199, 23.96], [1.66, 7.757, 23.913], [8.665, 4.945, 23.966], [0.001, 7.409, 19.553], [3.27, 5.053, 19.844], [6.913, 9.051, 23.54], [3.496, 3.747, 18.207], [1.663, 6.386, 22.442], [6.914, 0.019, 22.146], [3.41, 7.797, 21.957], [10.407, 5.306, 15.367], [0.856, 9.579, 16.414], [7.759, 4.326, 14.492], [4.386, 4.991, 17.01], [2.541, 5.406, 16.299], [0.793, 0.097, 12.134], [10.283, 8.53, 17.764], [4.85, 6.829, 16.127], [0.883, 4.888, 16.669], [6.12, 0.281, 12.647], [5.492, 4.02, 15.952], [7.491, 7.34, 16.998], [5.227, 7.393, 11.986], [1.119, 0.397, 17.719], [6.88, 5.361, 19.73], [6.23, 1.68, 18.269], [3.849, 1.578, 12.454], [0.01, 8.264, 12.332], [10.376, 9.716, 13.552], [2.863, 5.882, 12.227], [5.195, 5.142, 20.515], [9.879, 8.83, 15.261], [6.007, 0.212, 14.495], [6.511, 1.892, 14.959], [1.306, 8.957, 19.829], [7.075, 7.266, 11.753], [2.215, 8.503, 16.22]]}, "structure_after_r2SCAN": {"cell_angstrom": [10.5, 10.5, 29.0], "elements": "O Si Si Si O O O Si O O O Si Si O Si O Si Si Si O Si O O Si O O O Si Si O O O O O Si O O Si O O Si O O O O Si O O Si O O O O Si O Si O O O Si Si O O Si O O O O O O O O O O O O O O O Hf O O O Hf O O O Hf O O Hf O Hf O O O O Hf O O O Hf O O Hf O O Hf Hf Hf O O O Hf O Hf O O O O O Hf Hf Hf Hf O O O Hf Hf O O Hf O O O Hf Hf Hf O Hf O O O Ti O Ti O O O O Mo O O O O O Ti O O O Mo Ti O O Ti O O Ti O", "tags": "00111100000110111001000110100110001110100111110011010100111110001101111012212111111212121221211121122221122121122121221212122111122212221121222111111111111111111111111111", "positions_angstrom": [[3.377, 3.662, 5.711], [4.443, 4.417, 6.695], [7.403, 6.866, 8.646], [5.372, 1.38, 11.749], [8.072, 2.866, 16.578], [9.326, 4.507, 12.221], [4.053, 10.207, 8.159], [3.452, 9.07, 7.157], [10.32, 10.194, 5.524], [0.429, 7.787, 6.808], [9.6, 4.135, 7.022], [4.178, 8.563, 11.899], [5.082, 10.33, 9.403], [0.727, 4.237, 5.067], [6.566, 3.974, 11.108], [6.583, 9.963, 8.95], [1.091, 7.549, 11.236], [1.226, 7.245, 8.156], [0.24, 4.218, 8.141], [3.331, 4.172, 12.832], [5.361, 7.169, 6.639], [0.87, 9.965, 7.979], [9.397, 2.346, 5.034], [8.153, 5.106, 13.184], [0.877, 1.273, 9.754], [4.699, 8.564, 6.252], [7.856, 3.565, 10.26], [9.644, 3.925, 5.435], [10.428, 0.563, 8.654], [2.635, 8.052, 11.598], [9.14, 10.489, 9.433], [4.219, 6.012, 6.572], [7.773, 5.666, 7.667], [6.551, 6.678, 5.647], [0.566, 1.455, 11.331], [5.525, 4.522, 10.091], [10.307, 3.878, 9.659], [0.819, 9.331, 6.479], [5.245, 1.268, 10.13], [2.749, 7.837, 7.994], [1.814, 3.294, 5.914], [7.481, 6.386, 10.177], [4.309, 9.211, 13.403], [6.117, 2.765, 12.05], [6.799, 5.126, 12.232], [3.006, 2.829, 12.001], [6.019, 4.172, 6.302], [0.948, 5.666, 8.252], [7.974, 9.39, 9.538], [8.391, 8.153, 8.559], [9.992, 1.498, 7.401], [1.154, 6.017, 11.785], [1.41, 1.772, 5.503], [3.974, 4.382, 9.746], [2.364, 9.515, 6.028], [7.235, 5.285, 6.157], [3.14, 6.764, 13.759], [1.442, 2.537, 12.132], [0.749, 7.754, 9.675], [9.321, 3.547, 10.904], [6.994, 3.109, 15.4], [4.112, 3.984, 8.219], [5.928, 7.349, 8.167], [10.37, 1.303, 5.82], [3.336, 5.719, 10.358], [9.572, 2.038, 11.437], [1.483, 3.366, 7.512], [7.729, 8.823, 11.052], [4.495, 9.435, 10.606], [8.205, 6.733, 13.25], [3.274, 3.102, 10.435], [8.346, 4.826, 5.041], [8.555, 0.385, 20.087], [3.521, 4.872, 21.972], [10.52, -0.379, 21.969], [9.036, 0.008, 17.525], [7.019, 7.399, 21.782], [9.076, 0.089, 13.443], [1.238, -0.235, 14.683], [3.253, 9.52, 19.772], [6.752, 6.97, 19.504], [1.678, 0.537, 20.124], [7.254, 9.41, 14.979], [10.521, 3.398, 23.358], [4.288, 8.586, 18.304], [8.769, 2.104, 23.729], [9.102, 5.719, 20.126], [1.77, 0.734, 22.252], [10.334, 2.048, 18.862], [5.269, 7.356, 23.737], [3.521, 3.396, 23.354], [3.576, 0.631, 18.531], [5.272, 0.733, 22.252], [4.797, 9.913, 15.803], [6.285, 5.007, 17.923], [8.252, 3.488, 19.484], [3.519, 2.145, 21.768], [5.239, -0.083, 17.697], [1.684, 5.886, 20.17], [1.774, 4.544, 23.788], [3.52, -0.382, 21.966], [8.77, 5.99, 22.269], [1.769, 2.104, 23.722], [1.774, 3.339, 19.852], [10.28, 3.842, 19.918], [8.77, 9.801, 23.786], [10.521, 4.874, 21.976], [5.82, 7.144, 17.728], [10.519, 8.653, 23.364], [3.856, 7.997, 15.043], [3.983, 5.946, 18.266], [5.27, 2.103, 23.724], [10.513, 2.149, 21.771], [8.236, 1.807, 18.219], [5.271, 4.543, 23.787], [8.428, 8.749, 16.477], [10.511, 7.4, 21.783], [8.768, 7.358, 23.744], [6.82, 9.113, 18.036], [7.019, 2.147, 21.769], [9.165, 8.48, 19.829], [8.77, 0.737, 22.254], [7.208, 8.975, 20.073], [5.272, 5.985, 22.265], [7.022, 3.396, 23.357], [5.331, 9.979, 20.198], [0.247, 5.102, 18.116], [1.147, 2.757, 16.642], [1.979, 1.889, 18.423], [3.52, 8.652, 23.361], [7.022, 4.872, 21.974], [1.771, 9.799, 23.783], [10.344, 10.125, 19.176], [5.269, 9.799, 23.784], [1.768, 7.357, 23.736], [8.772, 4.545, 23.79], [0.104, 7.074, 19.366], [3.367, 4.703, 19.656], [7.02, 8.651, 23.363], [3.536, 3.44, 18.016], [1.77, 5.986, 22.266], [7.021, -0.381, 21.969], [3.518, 7.397, 21.78], [10.446, 4.893, 15.17], [0.944, 9.282, 16.286], [7.771, 4.128, 14.394], [4.379, 4.734, 16.787], [2.602, 5.052, 16.028], [0.862, 0.069, 12.079], [10.328, 8.231, 17.619], [4.902, 6.572, 15.971], [0.954, 4.505, 16.455], [6.184, 0.221, 12.5], [5.526, 3.757, 15.798], [7.565, 7.072, 16.733], [5.279, 7.354, 11.935], [1.202, 0.073, 17.589], [7.006, 5.031, 19.526], [6.335, 1.432, 18.165], [3.892, 1.539, 12.435], [-0.004, 8.23, 12.244], [10.46, 9.658, 13.468], [2.902, 5.829, 12.205], [5.294, 4.877, 20.317], [9.972, 8.634, 15.1], [6.002, -0.032, 14.325], [6.517, 1.636, 14.849], [1.428, 8.582, 19.652], [7.132, 7.228, 11.753], [2.299, 8.18, 16.209]]}, "run_times": ["melt and quench of 2 cells with the learned potential PET-MAD, 64 runs (170 atoms): 2,052 to 5,872 s each on 4 vCPUs (AMD EPYC, Intel Xeon).", "r²SCAN relaxation, 127 runs (170 atoms): 117 to 719 s each on 16 vCPUs (AMD EPYC, Intel Xeon).", "HSE06 single point, 4 runs (170 atoms): 478 to 1,026 s each on 16 vCPUs (AMD EPYC, Intel Xeon)."]}